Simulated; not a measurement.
{"material": "amorphous Al₀.₈Er₀.₂O₁.₅ on 4H-SiC", "family": "amorphous insulators on GaN and silicon carbide", "design": {"channel": "4H-SiC", "host": "Al", "guest": "Er", "share": 0.2, "nitrogen": 0}, "what": "one periodic stack of amorphous Al₀.₈Er₀.₂O₁.₅ and 4H-SiC(0001), with two interfaces", "formula": "Al35Er9C120H24O78Si120", "method": "Quenched from the melt with the learned potential PET-MAD, and partly relaxed in r²SCAN (our DFT code) with the channel's inner planes held. The barriers use this stack's line-up, HSE06 edges for the channel, and dielectric-dependent PBE0 edges for the vibrating glass. The channel is two mirrored halves, whose backs are capped with hydrogen and face each other across a gap.", "check_against_measurements": {"summary": "Barriers for holes were compared with 18 photoemission values from three groups, mostly of simple oxides on GaN. A change of insulator within one group's values was 0.63 eV off, against 1.03 eV for predicting no change, but among the metal oxides alone it was hardly better than predicting no change. Barriers for electrons failed the same check (1.6 eV off, no better than no change), and oxynitrides, the interface's own dipole and the other properties are unchecked.", "properties": {"barrier for holes": {"bar": "missed, with an error in a change of 0.63 eV, where 0.5 was allowed and predicting no change gives 1.03", "least_change_taken_as_resolved": "0.65 eV"}}, "failed": {"barrier for electrons": "an error in a change of 1.63 eV, against a bar of 0.50 and 1.60 for predicting no change"}}, "known_limit": "Against 12 measured cases on GaN and SiC, ten of this method's conduction edges were within about 0.8 eV, as often high as low. MgO's was about 3 eV too low, and that of an oxide of Al and Ti 1.5 eV too high. So a change in the barrier for electrons between insulators was no better than predicting none. Where our DFT code holds a lanthanide's 4f shell in the core, it uses pslibrary's PAW files with an added f projector. That projector was set by agreement with VASP, so a repeat in VASP isn't wholly independent.", "caveats": ["The learned potential treated Er as Y. DFT has Er with its 4f shell in the core, so the edges leave out any 4f levels.", "By our own rule, a cell is partly crystallised if its cations' strongest Bragg peak is over half a perfect crystal's. Glassy ones have 0.15 to 0.4 of it, and some lie between.", "The hybrid's gaps of these glasses can miss those of real films by about 2 eV either way. Silica's is 9.9 eV against a measured 8.9 (Afanas'ev and Stesmans, 2000), and MgO's barriers on GaN are 2.3 eV for holes and 0.1 for electrons, against a measured 1.2 and 2.8 (Supardan and colleagues, 2019)."], "against_photoemission": "This very pair wasn't compared. In the check's Al₂O₃ on 4H-SiC, the insulator's conduction edge over the channel's valence edge is 0.82 eV below one group's measured value, and the barrier for holes is 0.71 eV above one group's measured value. This design may miss by another amount.", "quench_ps": 13.8, "partly_crystallised": false, "strongest_bragg_peak_of_the_cations": 0.268, "barriers_ev": {"electrons": 0.575, "holes": 3.121}, "r2scan_gap_at_one_k_point_ev": 2.218, "largest_force_left_ev_angstrom": 0.036, "structure_from_learned_potential": {"lattice_angstrom": [[9.228, 5.328, 0.0], [-9.228, 5.328, 0.0], [0.0, 0.0, 44.364]], "sites_fractional": [["Si", 0.0025, 0.5072, 0.6193], ["Si", 0.1701, 0.8345, 0.6178], ["Si", 0.9997, 0.9986, 0.6176], ["Si", 0.1667, 0.3342, 0.619], ["Si", 0.3318, 0.6609, 0.6163], ["Si", 0.3369, 0.1696, 0.6167], ["Si", 0.5005, 0.5015, 0.6177], ["Si", 0.6639, 0.8344, 0.6201], ["Si", 0.5029, 0.0035, 0.6189], ["Si", 0.6707, 0.3408, 0.619], ["Si", 0.8368, 0.6711, 0.6178], ["Si", 0.8331, 0.1704, 0.6201], ["C", 0.1687, 0.6686, 0.6035], ["C", 0.3354, 0.0005, 0.6039], ["C", 0.166, 0.1671, 0.6042], ["C", 0.3326, 0.4974, 0.6026], ["C", 0.4987, 0.8334, 0.6044], ["C", 0.5038, 0.3367, 0.6034], ["C", 0.6691, 0.6705, 0.6047], ["C", 0.8326, 0.0017, 0.6051], ["C", 0.6679, 0.1708, 0.6047], ["C", 0.8362, 0.5043, 0.6038], ["C", 0.0038, 0.8353, 0.6034], ["C", 0.0003, 0.337, 0.6054], ["Si", 0.1667, 0.6668, 0.5609], ["Si", 0.3338, 0.9996, 0.5611], ["Si", 0.1663, 0.167, 0.5613], ["Si", 0.3329, 0.4991, 0.5607], ["Si", 0.5, 0.8334, 0.5614], ["Si", 0.5011, 0.3341, 0.5611], ["Si", 0.6671, 0.6677, 0.5616], ["Si", 0.8328, 0.0003, 0.5618], ["Si", 0.6669, 0.1676, 0.5617], ["Si", 0.8337, 0.5004, 0.5612], ["Si", 0.0007, 0.8336, 0.5609], ["Si", 0.9998, 0.334, 0.562], ["C", 0.1667, 0.5, 0.5469], ["C", 0.3333, 0.8333, 0.5469], ["C", 0.1667, 1.0, 0.5469], ["C", 0.3333, 0.3333, 0.5469], ["C", 0.5, 0.6667, 0.5469], ["C", 0.5, 0.1667, 0.5469], ["C", 0.6667, 0.5, 0.5469], ["C", 0.8333, 0.8333, 0.5469], ["C", 0.6667, 1.0, 0.5469], ["C", 0.8333, 0.3333, 0.5469], ["C", 0.0, 0.6667, 0.5469], ["C", 0.0, 0.1667, 0.5469], ["Si", 0.1667, 0.5, 0.5042], ["Si", 0.3333, 0.8333, 0.5042], ["Si", 0.1667, 1.0, 0.5042], ["Si", 0.3333, 0.3333, 0.5042], ["Si", 0.5, 0.6667, 0.5042], ["Si", 0.5, 0.1667, 0.5042], ["Si", 0.6667, 0.5, 0.5042], ["Si", 0.8333, 0.8333, 0.5042], ["Si", 0.6667, 1.0, 0.5042], ["Si", 0.8333, 0.3333, 0.5042], ["Si", 0.0, 0.6667, 0.5042], ["Si", 0.0, 0.1667, 0.5042], ["C", 0.1667, 0.6667, 0.49], ["C", 0.3333, 0.0, 0.49], ["C", 0.1667, 0.1667, 0.49], ["C", 0.3333, 0.5, 0.49], ["C", 0.5, 0.8333, 0.49], ["C", 0.5, 0.3333, 0.49], ["C", 0.6667, 0.6667, 0.49], ["C", 0.8333, 0.0, 0.49], ["C", 0.6667, 0.1667, 0.49], ["C", 0.8333, 0.5, 0.49], ["C", 0.0, 0.8333, 0.49], ["C", 0.0, 0.3333, 0.49], ["Si", 0.1667, 0.6667, 0.4474], ["Si", 0.3333, 0.0, 0.4474], ["Si", 0.1667, 0.1667, 0.4474], ["Si", 0.3333, 0.5, 0.4474], ["Si", 0.5, 0.8333, 0.4474], ["Si", 0.5, 0.3333, 0.4474], ["Si", 0.6667, 0.6667, 0.4474], ["Si", 0.8333, 0.0, 0.4474], ["Si", 0.6667, 0.1667, 0.4474], ["Si", 0.8333, 0.5, 0.4474], ["Si", 0.0, 0.8333, 0.4474], ["Si", 0.0, 0.3333, 0.4474], ["C", 1.0, 0.5, 0.4334], ["C", 0.1667, 0.8333, 0.4334], ["C", 0.0, 0.0, 0.4334], ["C", 0.1667, 0.3333, 0.4334], ["C", 0.3333, 0.6667, 0.4334], ["C", 0.3333, 0.1667, 0.4334], ["C", 0.5, 0.5, 0.4334], ["C", 0.6667, 0.8333, 0.4334], ["C", 0.5, 1.0, 0.4334], ["C", 0.6667, 0.3333, 0.4334], ["C", 0.8333, 0.6667, 0.4334], ["C", 0.8333, 0.1667, 0.4334], ["Si", 1.0, 0.5, 0.3907], ["Si", 0.1667, 0.8333, 0.3907], ["Si", 0.0, 0.0, 0.3907], ["Si", 0.1667, 0.3333, 0.3907], ["Si", 0.3333, 0.6667, 0.3907], ["Si", 0.3333, 0.1667, 0.3907], ["Si", 0.5, 0.5, 0.3907], ["Si", 0.6667, 0.8333, 0.3907], ["Si", 0.5, 1.0, 0.3907], ["Si", 0.6667, 0.3333, 0.3907], ["Si", 0.8333, 0.6667, 0.3907], ["Si", 0.8333, 0.1667, 0.3907], ["C", 0.1667, 0.6667, 0.3765], ["C", 0.3333, 0.0, 0.3765], ["C", 0.1667, 0.1667, 0.3765], ["C", 0.3333, 0.5, 0.3765], ["C", 0.5, 0.8333, 0.3765], ["C", 0.5, 0.3333, 0.3765], ["C", 0.6667, 0.6667, 0.3765], ["C", 0.8333, 0.0, 0.3765], ["C", 0.6667, 0.1667, 0.3765], ["C", 0.8333, 0.5, 0.3765], ["C", 0.0, 0.8333, 0.3765], ["C", 0.0, 0.3333, 0.3765], ["H", 0.1667, 0.6667, 0.3524], ["H", 0.3333, 0.0, 0.3524], ["H", 0.1667, 0.1667, 0.3524], ["H", 0.3333, 0.5, 0.3524], ["H", 0.5, 0.8333, 0.3524], ["H", 0.5, 0.3333, 0.3524], ["H", 0.6667, 0.6667, 0.3524], ["H", 0.8333, 0.0, 0.3524], ["H", 0.6667, 0.1667, 0.3524], ["H", 0.8333, 0.5, 0.3524], ["H", 0.0, 0.8333, 0.3524], ["H", 0.0, 0.3333, 0.3524], ["Si", 0.9983, 0.4999, 0.9997], ["Si", 0.1604, 0.833, 0.0001], ["Si", 0.0003, 0.0037, 0.0026], ["Si", 0.1705, 0.3363, 0.0005], ["Si", 0.3319, 0.6695, 0.0002], ["Si", 0.3313, 0.1666, 0.001], ["Si", 0.5016, 0.503, 0.0009], ["Si", 0.6699, 0.834, 0.9984], ["Si", 0.5035, 0.0043, 0.9986], ["Si", 0.6681, 0.3384, 1.0], ["Si", 0.8326, 0.668, 0.0014], ["Si", 0.8293, 0.162, 0.999], ["C", 0.1646, 0.6679, 0.0138], ["C", 0.3332, 0.9989, 0.0132], ["C", 0.1677, 0.1702, 0.0153], ["C", 0.3337, 0.5023, 0.0146], ["C", 0.5027, 0.8363, 0.0126], ["C", 0.4994, 0.3343, 0.0138], ["C", 0.6665, 0.6682, 0.0144], ["C", 0.8314, 0.9996, 0.0146], ["C", 0.6677, 0.1698, 0.0135], ["C", 0.8339, 0.502, 0.0149], ["C", 0.9982, 0.8354, 0.0152], ["C", 0.9996, 0.3313, 0.0125], ["Si", 0.1662, 0.667, 0.0566], ["Si", 0.3336, 0.9995, 0.0564], ["Si", 0.167, 0.1677, 0.0575], ["Si", 0.3332, 0.5002, 0.057], ["Si", 0.5008, 0.8342, 0.056], ["Si", 0.5001, 0.3336, 0.0567], ["Si", 0.6665, 0.6672, 0.0569], ["Si", 0.8324, 0.9997, 0.057], ["Si", 0.6669, 0.1671, 0.0564], ["Si", 0.8335, 0.5003, 0.057], ["Si", 0.9997, 0.8334, 0.0573], ["Si", 0.9997, 0.3326, 0.0562], ["C", 0.1667, 0.5, 0.0708], ["C", 0.3333, 0.8333, 0.0708], ["C", 0.1667, 1.0, 0.0708], ["C", 0.3333, 0.3333, 0.0708], ["C", 0.5, 0.6667, 0.0708], ["C", 0.5, 0.1667, 0.0708], ["C", 0.6667, 0.5, 0.0708], ["C", 0.8333, 0.8333, 0.0708], ["C", 0.6667, 1.0, 0.0708], ["C", 0.8333, 0.3333, 0.0708], ["C", 0.0, 0.6667, 0.0708], ["C", 0.0, 0.1667, 0.0708], ["Si", 0.1667, 0.5, 0.1135], ["Si", 0.3333, 0.8333, 0.1135], ["Si", 0.1667, 1.0, 0.1135], ["Si", 0.3333, 0.3333, 0.1135], ["Si", 0.5, 0.6667, 0.1135], ["Si", 0.5, 0.1667, 0.1135], ["Si", 0.6667, 0.5, 0.1135], ["Si", 0.8333, 0.8333, 0.1135], ["Si", 0.6667, 1.0, 0.1135], ["Si", 0.8333, 0.3333, 0.1135], ["Si", 0.0, 0.6667, 0.1135], ["Si", 0.0, 0.1667, 0.1135], ["C", 0.1667, 0.6667, 0.1277], ["C", 0.3333, 0.0, 0.1277], ["C", 0.1667, 0.1667, 0.1277], ["C", 0.3333, 0.5, 0.1277], ["C", 0.5, 0.8333, 0.1277], ["C", 0.5, 0.3333, 0.1277], ["C", 0.6667, 0.6667, 0.1277], ["C", 0.8333, 0.0, 0.1277], ["C", 0.6667, 0.1667, 0.1277], ["C", 0.8333, 0.5, 0.1277], ["C", 0.0, 0.8333, 0.1277], ["C", 0.0, 0.3333, 0.1277], ["Si", 0.1667, 0.6667, 0.1703], ["Si", 0.3333, 0.0, 0.1703], ["Si", 0.1667, 0.1667, 0.1703], ["Si", 0.3333, 0.5, 0.1703], ["Si", 0.5, 0.8333, 0.1703], ["Si", 0.5, 0.3333, 0.1703], ["Si", 0.6667, 0.6667, 0.1703], ["Si", 0.8333, 0.0, 0.1703], ["Si", 0.6667, 0.1667, 0.1703], ["Si", 0.8333, 0.5, 0.1703], ["Si", 0.0, 0.8333, 0.1703], ["Si", 0.0, 0.3333, 0.1703], ["C", 1.0, 0.5, 0.1843], ["C", 0.1667, 0.8333, 0.1843], ["C", 0.0, 0.0, 0.1843], ["C", 0.1667, 0.3333, 0.1843], ["C", 0.3333, 0.6667, 0.1843], ["C", 0.3333, 0.1667, 0.1843], ["C", 0.5, 0.5, 0.1843], ["C", 0.6667, 0.8333, 0.1843], ["C", 0.5, 1.0, 0.1843], ["C", 0.6667, 0.3333, 0.1843], ["C", 0.8333, 0.6667, 0.1843], ["C", 0.8333, 0.1667, 0.1843], ["Si", 1.0, 0.5, 0.227], ["Si", 0.1667, 0.8333, 0.227], ["Si", 0.0, 0.0, 0.227], ["Si", 0.1667, 0.3333, 0.227], ["Si", 0.3333, 0.6667, 0.227], ["Si", 0.3333, 0.1667, 0.227], ["Si", 0.5, 0.5, 0.227], ["Si", 0.6667, 0.8333, 0.227], ["Si", 0.5, 1.0, 0.227], ["Si", 0.6667, 0.3333, 0.227], ["Si", 0.8333, 0.6667, 0.227], ["Si", 0.8333, 0.1667, 0.227], ["C", 0.1667, 0.6667, 0.2412], ["C", 0.3333, 0.0, 0.2412], ["C", 0.1667, 0.1667, 0.2412], ["C", 0.3333, 0.5, 0.2412], ["C", 0.5, 0.8333, 0.2412], ["C", 0.5, 0.3333, 0.2412], ["C", 0.6667, 0.6667, 0.2412], ["C", 0.8333, 0.0, 0.2412], ["C", 0.6667, 0.1667, 0.2412], ["C", 0.8333, 0.5, 0.2412], ["C", 0.0, 0.8333, 0.2412], ["C", 0.0, 0.3333, 0.2412], ["H", 0.1667, 0.6667, 0.2654], ["H", 0.3333, 0.0, 0.2654], ["H", 0.1667, 0.1667, 0.2654], ["H", 0.3333, 0.5, 0.2654], ["H", 0.5, 0.8333, 0.2654], ["H", 0.5, 0.3333, 0.2654], ["H", 0.6667, 0.6667, 0.2654], ["H", 0.8333, 0.0, 0.2654], ["H", 0.6667, 0.1667, 0.2654], ["H", 0.8333, 0.5, 0.2654], ["H", 0.0, 0.8333, 0.2654], ["H", 0.0, 0.3333, 0.2654], ["Al", 0.3368, 0.478, 0.6741], ["O", 0.9646, 0.7025, 0.7049], ["O", 0.1383, 0.834, 0.9634], ["O", 0.8414, 0.8685, 0.7161], ["Al", 0.1918, 0.6763, 0.6757], ["O", 0.9672, 0.317, 0.8533], ["O", 0.8752, 0.9062, 0.7843], ["O", 0.8094, 0.1316, 0.9619], ["O", 0.7371, 0.3953, 0.8606], ["O", 0.5502, 0.801, 0.8614], ["Er", 0.9929, 0.3209, 0.9024], ["Al", 0.5054, 0.4905, 0.7202], ["O", 0.8508, 0.3988, 0.7024], ["O", 0.6814, 0.6429, 0.8731], ["Al", 0.8475, 0.9941, 0.939], ["O", 0.7982, 0.2997, 0.9184], ["Al", 0.4263, 0.2423, 0.7768], ["O", 0.1748, 0.3397, 0.656], ["Al", 0.3137, 0.1751, 0.6888], ["O", 0.5144, 0.0205, 0.9614], ["O", 0.1633, 0.8219, 0.6563], ["O", 0.6733, 0.1306, 0.8553], ["O", 0.0523, 0.753, 0.7987], ["Al", 0.8077, 0.3016, 0.8397], ["O", 0.1736, 0.9765, 0.8409], ["Al", 0.2873, 0.1721, 0.8392], ["O", 0.6391, 0.6563, 0.7509], ["O", 0.1571, 0.5635, 0.7097], ["O", 0.9795, 0.4951, 0.7582], ["O", 0.3081, 0.1579, 0.9646], ["Al", 0.3343, 0.6655, 0.7286], ["O", 0.6788, 0.5229, 0.7067], ["Al", 0.1116, 0.315, 0.8329], ["O", 0.8639, 0.6459, 0.7606], ["Er", 0.0505, 0.9946, 0.8822], ["Al", 0.0225, 0.8458, 0.6764], ["O", 0.3312, 0.2731, 0.8061], ["O", 0.6205, 0.4045, 0.7843], ["O", 0.1146, 0.8413, 0.9078], ["Al", 0.8918, 0.7586, 0.7932], ["O", 0.419, 0.5692, 0.9118], ["O", 0.1488, 0.007, 0.7008], ["O", 0.4548, 0.8092, 0.7562], ["Al", 0.1603, 0.1659, 0.9433], ["O", 0.9773, 0.6781, 0.8561], ["O", 0.3132, 0.6355, 0.6538], ["Al", 0.0732, 0.6759, 0.8893], ["O", 0.1586, 0.215, 0.8571], ["O", 0.7151, 0.0286, 0.7882], ["O", 0.5143, 0.007, 0.6561], ["Al", 0.8678, 0.037, 0.8063], ["O", 0.7242, 0.0105, 0.9091], ["Al", 0.7861, 0.4207, 0.7679], ["O", 0.3248, 0.6547, 0.9639], ["O", 0.2404, 0.5013, 0.8298], ["Al", 0.3712, 0.8906, 0.7759], ["O", 0.8328, 0.669, 0.9644], ["Al", 0.1596, 0.8026, 0.8333], ["Er", 0.6877, 0.882, 0.7483], ["Al", 0.9947, 0.4134, 0.7229], ["O", 0.0063, 0.0226, 0.9656], ["O", 0.8775, 0.8547, 0.9193], ["O", 0.0125, 0.5403, 0.6562], ["O", 0.4404, 0.2193, 0.8589], ["Al", 0.9784, 0.7708, 0.9373], ["O", 0.3488, 0.1687, 0.6524], ["Al", 0.6843, 0.98, 0.8694], ["O", 0.5322, 0.1159, 0.9076], ["O", 0.9854, 0.4906, 0.9633], ["O", 0.7868, 0.3116, 0.8017], ["O", 0.009, 0.2538, 0.7261], ["Al", 0.3457, 0.5196, 0.9474], ["O", 0.7576, 0.659, 0.8201], ["Al", 0.804, 0.6899, 0.7245], ["O", 0.9939, 0.978, 0.655], ["Er", 0.3234, 0.0018, 0.9305], ["O", 0.667, 0.9976, 0.707], ["O", 0.2545, 0.121, 0.7579], ["O", 0.4989, 0.5164, 0.9637], ["Er", 0.1827, 0.2877, 0.7595], ["O", 0.6486, 0.8394, 0.6569], ["Al", 0.5625, 0.5371, 0.7822], ["O", 0.422, 0.127, 0.7121], ["Al", 0.0516, 0.6845, 0.7605], ["O", 0.1957, 0.3426, 0.9611], ["Al", 0.8329, 0.5242, 0.6784], ["O", 0.808, 0.9511, 0.8438], ["O", 0.2199, 0.8417, 0.7502], ["O", 0.4884, 0.5042, 0.6537], ["Al", 0.581, 0.2165, 0.8742], ["O", 0.1275, 0.5489, 0.9011], ["Er", 0.6464, 0.1966, 0.6946], ["O", 0.5163, 0.6431, 0.8084], ["O", 0.8571, 0.6809, 0.655], ["Al", 0.5321, 0.8782, 0.679], ["Al", 0.6662, 0.1204, 0.9333], ["O", 0.3397, 0.3417, 0.7018], ["O", 0.2685, 0.5388, 0.764], ["Al", 0.8346, 0.4504, 0.9412], ["Al", 0.652, 0.7335, 0.8406], ["O", 0.8305, 0.1707, 0.657], ["O", 0.4352, 0.6028, 0.7072], ["O", 0.4285, 0.4036, 0.7564], ["O", 0.0252, 0.2076, 0.8011], ["O", 0.0084, 0.1417, 0.919], ["Er", 0.6572, 0.6566, 0.9245], ["O", 0.6764, 0.3528, 0.9633], ["O", 0.2297, 0.1214, 0.9119], ["O", 0.693, 0.8397, 0.9612], ["O", 0.8915, 0.5973, 0.9154], ["O", 0.3028, 0.7743, 0.8072], ["Al", 0.6614, 0.1542, 0.7808], ["Al", 0.3358, 0.6233, 0.7992], ["Er", 0.9058, 0.0723, 0.6894], ["O", 0.6908, 0.3638, 0.656], ["O", 0.2385, 0.7686, 0.8656], ["O", 0.4688, 0.082, 0.7834], ["Al", 0.2569, 0.0043, 0.7309], ["Al", 0.7873, 0.58, 0.8549], ["O", 0.7025, 0.2521, 0.7475], ["Er", 0.3286, 0.6315, 0.8728], ["O", 0.3611, 0.8008, 0.6984]]}, "structure_after_r2scan": {"lattice_angstrom": [[9.228, 5.328, 0.0], [-9.228, 5.328, 0.0], [0.0, 0.0, 44.364]], "sites_fractional": [["Si", 0.0013, 0.5044, 0.6186], ["Si", 0.1687, 0.832, 0.6175], ["Si", 0.9982, 0.9961, 0.6176], ["Si", 0.1662, 0.3327, 0.6184], ["Si", 0.331, 0.6595, 0.6159], ["Si", 0.3351, 0.1671, 0.6164], ["Si", 0.4994, 0.4993, 0.6173], ["Si", 0.6627, 0.8324, 0.6196], ["Si", 0.5017, 0.0014, 0.6186], ["Si", 0.6692, 0.3372, 0.6185], ["Si", 0.8348, 0.6679, 0.6174], ["Si", 0.8322, 0.1674, 0.6198], ["C", 0.1677, 0.6666, 0.6032], ["C", 0.3342, 0.9985, 0.6038], ["C", 0.1646, 0.1649, 0.6041], ["C", 0.3322, 0.4964, 0.6023], ["C", 0.4977, 0.8318, 0.6042], ["C", 0.5024, 0.3343, 0.6034], ["C", 0.6679, 0.6685, 0.6045], ["C", 0.8319, 0.9995, 0.605], ["C", 0.6671, 0.1683, 0.6046], ["C", 0.8346, 0.5016, 0.6036], ["C", 0.0023, 0.8331, 0.6034], ["C", 0.9992, 0.3346, 0.6052], ["Si", 0.1667, 0.6666, 0.5608], ["Si", 0.3336, 0.9992, 0.5611], ["Si", 0.1659, 0.1664, 0.5613], ["Si", 0.3329, 0.4989, 0.5606], ["Si", 0.4997, 0.8331, 0.5613], ["Si", 0.5009, 0.3337, 0.5611], ["Si", 0.6669, 0.6673, 0.5615], ["Si", 0.8328, 0.9999, 0.5618], ["Si", 0.6668, 0.1671, 0.5616], ["Si", 0.8334, 0.4999, 0.5611], ["Si", 0.0006, 0.8333, 0.5609], ["Si", 0.9996, 0.3336, 0.5618], ["C", 0.1667, 0.5, 0.5469], ["C", 0.3333, 0.8333, 0.5469], ["C", 0.1667, 1.0, 0.5469], ["C", 0.3333, 0.3333, 0.5469], ["C", 0.5, 0.6667, 0.5469], ["C", 0.5, 0.1667, 0.5469], ["C", 0.6667, 0.5, 0.5469], ["C", 0.8333, 0.8333, 0.5469], ["C", 0.6667, 1.0, 0.5469], ["C", 0.8333, 0.3333, 0.5469], ["C", 0.0, 0.6667, 0.5469], ["C", 0.0, 0.1667, 0.5469], ["Si", 0.1667, 0.5, 0.5042], ["Si", 0.3333, 0.8333, 0.5042], ["Si", 0.1667, 1.0, 0.5042], ["Si", 0.3333, 0.3333, 0.5042], ["Si", 0.5, 0.6667, 0.5042], ["Si", 0.5, 0.1667, 0.5042], ["Si", 0.6667, 0.5, 0.5042], ["Si", 0.8333, 0.8333, 0.5042], ["Si", 0.6667, 1.0, 0.5042], ["Si", 0.8333, 0.3333, 0.5042], ["Si", 0.0, 0.6667, 0.5042], ["Si", 0.0, 0.1667, 0.5042], ["C", 0.1667, 0.6667, 0.49], ["C", 0.3333, 0.0, 0.49], ["C", 0.1667, 0.1667, 0.49], ["C", 0.3333, 0.5, 0.49], ["C", 0.5, 0.8333, 0.49], ["C", 0.5, 0.3333, 0.49], ["C", 0.6667, 0.6667, 0.49], ["C", 0.8333, 0.0, 0.49], ["C", 0.6667, 0.1667, 0.49], ["C", 0.8333, 0.5, 0.49], ["C", 0.0, 0.8333, 0.49], ["C", 0.0, 0.3333, 0.49], ["Si", 0.1667, 0.6667, 0.4474], ["Si", 0.3333, 0.0, 0.4474], ["Si", 0.1667, 0.1667, 0.4474], ["Si", 0.3333, 0.5, 0.4474], ["Si", 0.5, 0.8333, 0.4474], ["Si", 0.5, 0.3333, 0.4474], ["Si", 0.6667, 0.6667, 0.4474], ["Si", 0.8333, 0.0, 0.4474], ["Si", 0.6667, 0.1667, 0.4474], ["Si", 0.8333, 0.5, 0.4474], ["Si", 0.0, 0.8333, 0.4474], ["Si", 0.0, 0.3333, 0.4474], ["C", 1.0, 0.5, 0.4334], ["C", 0.1667, 0.8333, 0.4334], ["C", 0.0, 0.0, 0.4334], ["C", 0.1667, 0.3333, 0.4334], ["C", 0.3333, 0.6667, 0.4334], ["C", 0.3333, 0.1667, 0.4334], ["C", 0.5, 0.5, 0.4334], ["C", 0.6667, 0.8333, 0.4334], ["C", 0.5, 1.0, 0.4334], ["C", 0.6667, 0.3333, 0.4334], ["C", 0.8333, 0.6667, 0.4334], ["C", 0.8333, 0.1667, 0.4334], ["Si", 1.0, 0.5, 0.3907], ["Si", 0.1667, 0.8333, 0.3907], ["Si", 0.0, 0.0, 0.3907], ["Si", 0.1667, 0.3333, 0.3907], ["Si", 0.3333, 0.6667, 0.3907], ["Si", 0.3333, 0.1667, 0.3907], ["Si", 0.5, 0.5, 0.3907], ["Si", 0.6667, 0.8333, 0.3907], ["Si", 0.5, 1.0, 0.3907], ["Si", 0.6667, 0.3333, 0.3907], ["Si", 0.8333, 0.6667, 0.3907], ["Si", 0.8333, 0.1667, 0.3907], ["C", 0.1667, 0.6667, 0.3765], ["C", 0.3333, 0.0, 0.3765], ["C", 0.1667, 0.1667, 0.3765], ["C", 0.3333, 0.5, 0.3765], ["C", 0.5, 0.8333, 0.3765], ["C", 0.5, 0.3333, 0.3765], ["C", 0.6667, 0.6667, 0.3765], ["C", 0.8333, 0.0, 0.3765], ["C", 0.6667, 0.1667, 0.3765], ["C", 0.8333, 0.5, 0.3765], ["C", 0.0, 0.8333, 0.3765], ["C", 0.0, 0.3333, 0.3765], ["H", 0.1667, 0.6667, 0.3524], ["H", 0.3333, 0.0, 0.3524], ["H", 0.1667, 0.1667, 0.3524], ["H", 0.3333, 0.5, 0.3524], ["H", 0.5, 0.8333, 0.3524], ["H", 0.5, 0.3333, 0.3524], ["H", 0.6667, 0.6667, 0.3524], ["H", 0.8333, 0.0, 0.3524], ["H", 0.6667, 0.1667, 0.3524], ["H", 0.8333, 0.5, 0.3524], ["H", 0.0, 0.8333, 0.3524], ["H", 0.0, 0.3333, 0.3524], ["Si", 0.9981, 0.4982, 0.9995], ["Si", 0.1601, 0.8312, 0.9998], ["Si", 0.9999, 0.0022, 0.0022], ["Si", 0.1701, 0.3345, 0.0002], ["Si", 0.3312, 0.6675, 0.9998], ["Si", 0.3309, 0.1649, 0.0006], ["Si", 0.5014, 0.5017, 0.0004], ["Si", 0.6696, 0.8323, 0.998], ["Si", 0.5027, 0.0024, 0.9984], ["Si", 0.6681, 0.3366, 0.9994], ["Si", 0.832, 0.6661, 0.0007], ["Si", 0.8286, 0.1599, 0.9986], ["C", 0.1645, 0.6665, 0.0136], ["C", 0.3328, 0.9976, 0.013], ["C", 0.1673, 0.1685, 0.0151], ["C", 0.3335, 0.5008, 0.0143], ["C", 0.502, 0.8345, 0.0122], ["C", 0.4994, 0.3331, 0.0133], ["C", 0.6663, 0.6667, 0.0141], ["C", 0.8313, 0.9982, 0.0144], ["C", 0.6673, 0.1683, 0.0133], ["C", 0.8336, 0.5008, 0.0146], ["C", 0.9976, 0.8339, 0.0147], ["C", 0.9992, 0.3296, 0.0122], ["Si", 0.1661, 0.6667, 0.0564], ["Si", 0.3334, 0.9991, 0.0563], ["Si", 0.1669, 0.1675, 0.0573], ["Si", 0.3332, 0.4999, 0.0568], ["Si", 0.5008, 0.8338, 0.0559], ["Si", 0.5001, 0.3334, 0.0564], ["Si", 0.6666, 0.6669, 0.0567], ["Si", 0.8322, 0.9993, 0.0568], ["Si", 0.6669, 0.1669, 0.0562], ["Si", 0.8333, 0.5001, 0.0568], ["Si", 0.9993, 0.833, 0.0571], ["Si", 0.9996, 0.3321, 0.0561], ["C", 0.1667, 0.5, 0.0708], ["C", 0.3333, 0.8333, 0.0708], ["C", 0.1667, 1.0, 0.0708], ["C", 0.3333, 0.3333, 0.0708], ["C", 0.5, 0.6667, 0.0708], ["C", 0.5, 0.1667, 0.0708], ["C", 0.6667, 0.5, 0.0708], ["C", 0.8333, 0.8333, 0.0708], ["C", 0.6667, 1.0, 0.0708], ["C", 0.8333, 0.3333, 0.0708], ["C", 0.0, 0.6667, 0.0708], ["C", 0.0, 0.1667, 0.0708], ["Si", 0.1667, 0.5, 0.1135], ["Si", 0.3333, 0.8333, 0.1135], ["Si", 0.1667, 1.0, 0.1135], ["Si", 0.3333, 0.3333, 0.1135], ["Si", 0.5, 0.6667, 0.1135], ["Si", 0.5, 0.1667, 0.1135], ["Si", 0.6667, 0.5, 0.1135], ["Si", 0.8333, 0.8333, 0.1135], ["Si", 0.6667, 1.0, 0.1135], ["Si", 0.8333, 0.3333, 0.1135], ["Si", 0.0, 0.6667, 0.1135], ["Si", 0.0, 0.1667, 0.1135], ["C", 0.1667, 0.6667, 0.1277], ["C", 0.3333, 0.0, 0.1277], ["C", 0.1667, 0.1667, 0.1277], ["C", 0.3333, 0.5, 0.1277], ["C", 0.5, 0.8333, 0.1277], ["C", 0.5, 0.3333, 0.1277], ["C", 0.6667, 0.6667, 0.1277], ["C", 0.8333, 0.0, 0.1277], ["C", 0.6667, 0.1667, 0.1277], ["C", 0.8333, 0.5, 0.1277], ["C", 0.0, 0.8333, 0.1277], ["C", 0.0, 0.3333, 0.1277], ["Si", 0.1667, 0.6667, 0.1703], ["Si", 0.3333, 0.0, 0.1703], ["Si", 0.1667, 0.1667, 0.1703], ["Si", 0.3333, 0.5, 0.1703], ["Si", 0.5, 0.8333, 0.1703], ["Si", 0.5, 0.3333, 0.1703], ["Si", 0.6667, 0.6667, 0.1703], ["Si", 0.8333, 0.0, 0.1703], ["Si", 0.6667, 0.1667, 0.1703], ["Si", 0.8333, 0.5, 0.1703], ["Si", 0.0, 0.8333, 0.1703], ["Si", 0.0, 0.3333, 0.1703], ["C", 1.0, 0.5, 0.1843], ["C", 0.1667, 0.8333, 0.1843], ["C", 0.0, 0.0, 0.1843], ["C", 0.1667, 0.3333, 0.1843], ["C", 0.3333, 0.6667, 0.1843], ["C", 0.3333, 0.1667, 0.1843], ["C", 0.5, 0.5, 0.1843], ["C", 0.6667, 0.8333, 0.1843], ["C", 0.5, 1.0, 0.1843], ["C", 0.6667, 0.3333, 0.1843], ["C", 0.8333, 0.6667, 0.1843], ["C", 0.8333, 0.1667, 0.1843], ["Si", 1.0, 0.5, 0.227], ["Si", 0.1667, 0.8333, 0.227], ["Si", 0.0, 0.0, 0.227], ["Si", 0.1667, 0.3333, 0.227], ["Si", 0.3333, 0.6667, 0.227], ["Si", 0.3333, 0.1667, 0.227], ["Si", 0.5, 0.5, 0.227], ["Si", 0.6667, 0.8333, 0.227], ["Si", 0.5, 1.0, 0.227], ["Si", 0.6667, 0.3333, 0.227], ["Si", 0.8333, 0.6667, 0.227], ["Si", 0.8333, 0.1667, 0.227], ["C", 0.1667, 0.6667, 0.2412], ["C", 0.3333, 0.0, 0.2412], ["C", 0.1667, 0.1667, 0.2412], ["C", 0.3333, 0.5, 0.2412], ["C", 0.5, 0.8333, 0.2412], ["C", 0.5, 0.3333, 0.2412], ["C", 0.6667, 0.6667, 0.2412], ["C", 0.8333, 0.0, 0.2412], ["C", 0.6667, 0.1667, 0.2412], ["C", 0.8333, 0.5, 0.2412], ["C", 0.0, 0.8333, 0.2412], ["C", 0.0, 0.3333, 0.2412], ["H", 0.1667, 0.6667, 0.2654], ["H", 0.3333, 0.0, 0.2654], ["H", 0.1667, 0.1667, 0.2654], ["H", 0.3333, 0.5, 0.2654], ["H", 0.5, 0.8333, 0.2654], ["H", 0.5, 0.3333, 0.2654], ["H", 0.6667, 0.6667, 0.2654], ["H", 0.8333, 0.0, 0.2654], ["H", 0.6667, 0.1667, 0.2654], ["H", 0.8333, 0.5, 0.2654], ["H", 0.0, 0.8333, 0.2654], ["H", 0.0, 0.3333, 0.2654], ["Al", 0.3358, 0.471, 0.6736], ["O", 0.96, 0.6913, 0.7041], ["O", 0.1383, 0.8315, 0.9629], ["O", 0.8337, 0.856, 0.715], ["Al", 0.1888, 0.6695, 0.6754], ["O", 0.958, 0.3, 0.8513], ["O", 0.8682, 0.8909, 0.7831], ["O", 0.8069, 0.1261, 0.9614], ["O", 0.7281, 0.3806, 0.8598], ["O", 0.5451, 0.787, 0.8612], ["Er", 0.9838, 0.3059, 0.8996], ["Al", 0.5016, 0.4794, 0.7197], ["O", 0.8499, 0.3871, 0.7012], ["O", 0.6806, 0.6333, 0.8742], ["Al", 0.8482, 0.9906, 0.9387], ["O", 0.7976, 0.2914, 0.9177], ["Al", 0.4204, 0.2295, 0.776], ["O", 0.1747, 0.339, 0.6553], ["Al", 0.3099, 0.1644, 0.6885], ["O", 0.5115, 0.0166, 0.9611], ["O", 0.1603, 0.8161, 0.6558], ["O", 0.6645, 0.1158, 0.8544], ["O", 0.0475, 0.7383, 0.7988], ["Al", 0.7982, 0.2872, 0.8386], ["O", 0.1629, 0.9591, 0.8411], ["Al", 0.2776, 0.1545, 0.8383], ["O", 0.633, 0.6443, 0.75], ["O", 0.1537, 0.5532, 0.709], ["O", 0.9725, 0.4825, 0.7573], ["O", 0.3073, 0.154, 0.9641], ["Al", 0.3299, 0.654, 0.7281], ["O", 0.6749, 0.5101, 0.7066], ["Al", 0.105, 0.2989, 0.8318], ["O", 0.8618, 0.6384, 0.76], ["Er", 0.0532, 0.9876, 0.8829], ["Al", 0.0175, 0.8375, 0.676], ["O", 0.3229, 0.2556, 0.8053], ["O", 0.6155, 0.3941, 0.7832], ["O", 0.1172, 0.8342, 0.9072], ["Al", 0.8878, 0.7465, 0.7934], ["O", 0.4193, 0.5668, 0.9113], ["O", 0.1462, 0.9946, 0.7003], ["O", 0.4509, 0.7957, 0.7556], ["Al", 0.16, 0.1631, 0.9431], ["O", 0.975, 0.6589, 0.856], ["O", 0.3129, 0.6344, 0.6533], ["Al", 0.0735, 0.664, 0.8895], ["O", 0.1488, 0.1971, 0.8562], ["O", 0.713, 0.0172, 0.7857], ["O", 0.5124, 0.0031, 0.6559], ["Al", 0.8623, 0.0231, 0.805], ["O", 0.7226, 0.0031, 0.9084], ["Al", 0.7794, 0.4078, 0.7669], ["O", 0.324, 0.6523, 0.9634], ["O", 0.236, 0.4853, 0.8297], ["Al", 0.3668, 0.8757, 0.7757], ["O", 0.8309, 0.6667, 0.9635], ["Al", 0.153, 0.7866, 0.8336], ["Er", 0.6822, 0.8684, 0.7471], ["Al", 0.9923, 0.4013, 0.7222], ["O", 0.0055, 0.022, 0.9652], ["O", 0.8787, 0.85, 0.9186], ["O", 0.0104, 0.5357, 0.6556], ["O", 0.4299, 0.1993, 0.8579], ["Al", 0.9787, 0.7637, 0.9367], ["O", 0.3436, 0.1633, 0.652], ["Al", 0.6789, 0.9671, 0.8687], ["O", 0.5276, 0.1066, 0.9075], ["O", 0.9861, 0.4888, 0.9632], ["O", 0.7797, 0.2976, 0.8005], ["O", 0.007, 0.2416, 0.7252], ["Al", 0.3442, 0.5172, 0.9469], ["O", 0.7569, 0.6488, 0.821], ["Al", 0.7998, 0.6786, 0.724], ["O", 0.9887, 0.9726, 0.6551], ["Er", 0.3212, 0.9987, 0.931], ["O", 0.6632, 0.9889, 0.7068], ["O", 0.2511, 0.1108, 0.7563], ["O", 0.4991, 0.5159, 0.9631], ["Er", 0.1775, 0.274, 0.7585], ["O", 0.6474, 0.8377, 0.6565], ["Al", 0.5559, 0.5248, 0.7812], ["O", 0.4201, 0.1161, 0.711], ["Al", 0.0472, 0.672, 0.7607], ["O", 0.1968, 0.3394, 0.9609], ["Al", 0.8344, 0.5162, 0.6778], ["O", 0.7999, 0.9384, 0.8424], ["O", 0.2149, 0.8289, 0.75], ["O", 0.4874, 0.501, 0.6533], ["Al", 0.5723, 0.2012, 0.8733], ["O", 0.1238, 0.5302, 0.8996], ["Er", 0.6451, 0.1893, 0.6937], ["O", 0.5118, 0.6288, 0.8081], ["O", 0.8547, 0.6743, 0.6546], ["Al", 0.5272, 0.872, 0.6785], ["Al", 0.6634, 0.1131, 0.933], ["O", 0.3377, 0.3324, 0.7009], ["O", 0.2626, 0.5232, 0.7635], ["Al", 0.836, 0.4421, 0.9406], ["Al", 0.6492, 0.7209, 0.8408], ["O", 0.8276, 0.1629, 0.6567], ["O", 0.4312, 0.5925, 0.7068], ["O", 0.4217, 0.3911, 0.7557], ["O", 0.0217, 0.193, 0.7995], ["O", 0.0086, 0.1372, 0.918], ["Er", 0.6553, 0.6565, 0.9251], ["O", 0.6776, 0.349, 0.9627], ["O", 0.2286, 0.115, 0.9118], ["O", 0.6933, 0.8364, 0.9606], ["O", 0.8975, 0.5904, 0.9152], ["O", 0.2978, 0.7579, 0.8067], ["Al", 0.6566, 0.1413, 0.779], ["Al", 0.3299, 0.6071, 0.7989], ["Er", 0.894, 0.059, 0.6888], ["O", 0.6896, 0.3562, 0.6556], ["O", 0.2371, 0.7544, 0.8653], ["O", 0.4638, 0.0679, 0.7821], ["Al", 0.2556, 0.992, 0.7301], ["Al", 0.7849, 0.5685, 0.8558], ["O", 0.6948, 0.2413, 0.746], ["Er", 0.3248, 0.6173, 0.8718], ["O", 0.3573, 0.7928, 0.6984]]}, "definitions": "The barrier for holes is the channel's valence edge less the insulator's, and that for electrons is the insulator's conduction edge less the channel's. By our own rule, the glass's valence edge passes over one filled level for every 20 anions, which in oxides usually puts it 0.2 to 0.7 eV under the highest, and with nitrogen can put it further. Its conduction edge passes over up to as many empty levels that are spread over fewer than ten atoms.", "run_times": ["r²SCAN and HSE06 on the channel's crystal in our DFT code (8 atoms): 8 s on 16 vCPUs (Intel Xeon).", "melt, quench and vibrations of the glass with PET-MAD, 6 runs (115 atoms): 2,138 to 3,420 s each on 4 vCPUs (AMD EPYC).", "r²SCAN relaxation of the glass in our DFT code, 6 runs (115 atoms): 118 to 234 s each on 16 vCPUs (AMD EPYC, Intel Xeon).", "levels of the glass in our DFT code, once with HSE06 and twice with dielectric-dependent PBE0, 6 runs (115 atoms): 159 to 412 s each on 16 vCPUs (AMD EPYC, Intel Xeon).", "melt and quench of the insulator on the channel with PET-MAD, 10 runs (290 atoms): 1,156 to 3,574 s each on 16 vCPUs (AMD EPYC, Intel Xeon).", "r²SCAN relaxation of the stack in our DFT code, 10 runs (386 atoms): 184 to 381 s each on 16 vCPUs (AMD EPYC, Intel Xeon)."]}